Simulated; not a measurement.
{"formula": "Ca2Rh4IrB4", "space_group": "Fmmm", "property": "electric field gradients and quadrupole couplings", "method": {"name": "r²SCAN", "program": "dft", "known_error": "These runs use's own PAW data, which differ from the ground state's."}, "notes": ["The gradients are for atoms at rest. Vzz is the tensor's principal value of largest size. A coupling is the size of eQVzz/h, for the isotope's tabulated quadrupole moment Q (Stone, IAEA, INDC(NDS)-0833, 2021). A site's number counts its element's sites in the structure's order.", "Spin–orbit coupling is left out, which can move the gradients at and beside Ir. In our tests it moved some heavy elements' by next to nothing, and Bi's in Bi₂Se₃ by over half."], "caution": "Some of these results are doubtful; see the notes after them.", "structure": {"cell": {"a": 5.455, "b": 9.808, "c": 11.197}, "sites": [["Ca", "8i", 0, 0, 0.3576], ["Rh", "8e", 0.25, 0.25, 0], ["Rh", "8f", 0.25, 0.25, 0.25], ["Ir", "4a", 0, 0, 0], ["B", "16m", 0, 0.1586, 0.1313]], "relaxed_in": "r²SCAN", "starting_structure": "a calculated one from the Open Quantum Materials Database"}, "values": {"sites": {"Ca": {"Vzz_1e21_V_per_m2": 2.84, "asymmetry": 0.84, "isotope": "43Ca", "quadrupole_coupling_size_MHz": 2.8, "highest_NQR_line_MHz": 0.555}, "Rh1": {"Vzz_1e21_V_per_m2": 3.41, "asymmetry": 0.25}, "Rh2": {"Vzz_1e21_V_per_m2": 9.41, "asymmetry": 0.51}, "Ir": {"Vzz_1e21_V_per_m2": 25.7, "asymmetry": 0.33, "Vzz_axis": "along a", "isotope": "191Ir", "quadrupole_coupling_size_MHz": 507, "highest_NQR_line_MHz": 258}, "B": {"Vzz_1e21_V_per_m2": 0.85, "asymmetry": 1.0, "isotope": "11B", "quadrupole_coupling_size_MHz": 0.839, "highest_NQR_line_MHz": 0.484}}}, "ground_state": {"method": "r²SCAN", "program": "dft", "energy_above_hull_meV_per_atom": 6, "magnetic_order": "none"}, "notes_on_the_results": {"notes": ["By Löwdin's projections in the DFT code, Ir's d orbitals hold 7.86 electrons, and dxy + dx²−y² − (dxz + dyz)/2 − dz² is −0.36, with z along the axis of Vzz. These counts move charge from anions to cations, so they compare only between sites with like neighbours, and to about 0.03 electron. A positive imbalance makes Vzz more positive, but uneven p orbitals, which aren't counted, often outweigh it.", "The gradient at Ir is less sure than the known error says.", "At Ca, Rh1, Rh2 and B, a coarser mesh of k-points may change the gradient by up to a quarter, or by 0.04 × 10²¹ V/m² where it is small.", "Where the asymmetry is near 1, Vzz's sign and axis say little."]}, "run_times": {"this_property": ["r²SCAN single point with electric field gradients (11 atoms, 1,372 k-points): 2.5 min on 4 vCPUs (Intel Xeon).", "r²SCAN single point with electric field gradients on a coarser k-mesh as a check (11 atoms, 9×9×9 k-mesh): 51 s on 4 vCPUs (Intel Xeon).", "r²SCAN single point (11 atoms, 9×9×9 k-mesh): 14 s on 16 vCPUs (AMD EPYC).", "Together these used 17 vCPU-minutes."]}}